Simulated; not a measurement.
{"formula": "Nb10Ga6C", "space_group": "P-31m", "property": "relaxed structure and formation energy", "method": {"name": "r²SCAN", "program": "dft", "known_error": "On alloys and other crystals with few anions or none in our tests, it missed measured formation enthalpies by 0.05 eV per atom and volumes by 1.5% on average. Its competing phases and elements may have used one too. Put on one zero, their energies agreed within 0.13 meV per atom in nine of ten, but about one magnetic run in fifty ended in another state."}, "notes": ["A learned potential took the relaxation's first steps, and DFT finished it. No distortion of lower symmetry was looked for, except any that an order of spins or orbitals brings, so the crystal may be unstable against one.", "The hull is built from a list of measured and predicted phases of these elements, in the same method. Most of those were relaxed by a learned potential and then loosely by DFT, which in a few left the potential's cell as it was.", "In our tests the cohesive energies of 22 transition metals missed by 0.4 eV per atom on average, and a compound carries its elements' errors in proportion.", "The states at the Fermi level are averaged over about 0.1 eV.", "A label such as Nb1 counts that element's sites, in the structure's order.", "The formation energy is relative to bcc Nb, α-Ga and graphite.", "Our list of phases has no other structure of this formula, so none was compared."], "structure": {"cell": {"a": 7.742, "c": 5.271}, "sites": [["Nb", "2c", "1/3", "2/3", 0], ["Nb", "2d", "1/3", "2/3", 0.5], ["Nb", "6k", 0.2364, 0, 0.2473], ["Ga", "6k", 0.4004, 0, 0.7462], ["C", "1a", 0, 0, 0]], "relaxed_in": "r²SCAN", "before_relaxation": {"source": "a guess, made by putting other elements into another crystal's structure, and relaxing or resizing it with learned potentials", "space_group": "P-31m", "cell": {"a": 7.734, "c": 5.262}, "sites": [["Nb", "2c", "1/3", "2/3", 0], ["Nb", "2d", "1/3", "2/3", 0.5], ["Nb", "6k", 0.237, 0, 0.2472], ["Ga", "6k", 0.3994, 0, 0.7452], ["C", "1a", 0, 0, 0]]}}, "values": {"formation_energy_eV_per_atom": -0.494, "energy_above_hull_meV_per_atom": 0, "cohesive_energy_eV_per_atom": 5.73, "band_gap_eV": 0.0, "states_at_fermi_level_per_eV_per_atom": 0.61, "unenhanced_sommerfeld_coefficient_mJ_per_K2_per_mol_of_atoms": 1.44, "density_g_per_cm3": 8.25, "volume_Å3_per_atom": 16.1, "magnetic_order": "none", "dimensions_of_bonding": 3, "is_polar": false, "nearest_neighbours_Å": {"Nb–C": 2.25, "Nb–Nb": 2.64, "Nb–Ga": 2.7}, "neighbours": {"Nb1": "8 Nb (2 at 2.64 and 6 at 3.30 Å) and 6 Ga at 2.72 Å", "Nb2": "8 Nb (2 at 2.64 and 6 at 3.31 Å) and 6 Ga at 2.70 Å", "Nb3": "1 C at 2.25 Å, 5 Ga at 2.70 to 2.93 Å and 10 Nb at 3.17 to 3.31 Å", "Ga": "9 Nb at 2.70 to 2.93 Å and 2 Ga at 3.02 and 3.09 Å", "C": "6 Nb at 2.25 Å [CNb₆ octahedron]"}, "lowest_mixture_of_other_formulas": [{"formula": "Nb3Ga2", "space_group": "P4/mbm", "share_of_atoms": 0.735, "formation_energy_eV_per_atom": -0.449, "structure_is_from": "the Materials Project"}, {"formula": "Nb3GaC", "space_group": "Cmcm", "share_of_atoms": 0.147, "formation_energy_eV_per_atom": -0.582, "structure_is_from": "OQMD"}, {"formula": "Nb2GaC", "space_group": "P6_3/mmc", "share_of_atoms": 0.118, "formation_energy_eV_per_atom": -0.604, "structure_is_from": "the Materials Project"}], "energy_above_that_mixture_meV_per_atom": -7}, "notes_on_the_results": {"notes": ["The relaxed crystal is itself among the listed phases, one built by analogy with a form of Nb₁₀Ge₆C.", "No lower state came from starting with parallel or opposed spins."]}, "run_times": {"relaxation_and_ground_state": ["The learned potential PET-MAD, first guess at the structure, which DFT may not use (17 atoms): 13 s on 4 vCPUs (AMD EPYC).", "r²SCAN single point, 4 runs (17 atoms): from 15 s (45 k-points, spin-polarised) to 17 s (200 k-points, light settings) on 4 vCPUs (AMD EPYC), summing to 64 s.", "r²SCAN single point, 9 runs: from 9 s (17 atoms, 175 k-points, spin-polarised, light settings) to 1.9 min (34 atoms, 96 k-points, spin-polarised, light settings) on 16 vCPUs (AMD EPYC), summing to 4.2 min.", "r²SCAN relaxation (17 atoms, 175 k-points, 5 steps): 10 s on 16 vCPUs (AMD EPYC).", "r²SCAN single point with band energies (17 atoms, 200 k-points, bands at 120 k-points): 13 s on 16 vCPUs (AMD EPYC).", "Together these used 79 vCPU-minutes."]}}